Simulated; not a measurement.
{"formula": "HfFeIrAl", "space_group": "F-43m", "property": "Seebeck coefficient against doping and temperature", "of": {"carriers": "electrons"}, "method": {"name": "Boltzmann equation at a constant relaxation time, on r²SCAN's bands with spin–orbit coupling", "program": "The DFT code and BoltzTraP2 26.3.1", "known_error": "In our tests on 18 doped crystals with gaps under 1 eV in r²SCAN, it missed 76 measured coefficients by 24 μV/K in the median, and nine in ten by under 100."}, "notes": ["BoltzTraP2 interpolated the bands from 245 k-points that symmetry leaves distinct, and misses further points near the edges by about 2 meV.", "In an intermetallic compound of a transition metal, HSE06 can make the gap far too wide.", "The undoped values hang on the gap, and the coefficient above all on the assumption that electrons and holes have the same relaxation time. At 300 K they hold only for a perfect crystal, since a real one's defects can outnumber so few carriers.", "Each mass is that of one parabolic band with as many electrons and the same conductivity or Seebeck coefficient. Those are of the electrons alone, and count the undoped crystal's own among them.", "While one sign of carrier conducts, the coefficient depends on how the relaxation time changes with energy, and not on its length. The second set of values has scattering in proportion to the density of states, which in doped crystals missed measurements by more, nearly always falling short, and sometimes had the wrong sign.", "Doping only moves the Fermi level in the static crystal's bands, which is crude at 10²¹ per cm³. Phonon drag and polarons are left out, and whether the crystal can be so doped or so heated isn't calculated.", "The remaining notes are on the crystal's structure and ground state.", "r²SCAN puts the magnetic metals Cr, Fe and Co too low in energy beside many of their compounds, so one that has been made can seem unstable, most of all where that element is among its competing phases.", "In an intermetallic compound, boride, carbide or silicide of a transition metal, the gap in r²SCAN can be too wide as well as too narrow."], "caution": "Some of these results are doubtful; see the notes after them.", "structure": {"cell": {"a": 6.146}, "sites": [["Hf", "4a", 0, 0, 0], ["Fe", "4c", 0.25, 0.25, 0.25], ["Ir", "4d", 0.75, 0.75, 0.75], ["Al", "4b", 0.5, 0.5, 0.5]], "relaxed_in": "r²SCAN", "starting_structure": "a calculated one from the Open Quantum Materials Database"}, "values": {"net_doping_per_cm3": [1e+18, 1e+19, 1e+20, 1e+21], "seebeck_coefficient_microvolt_per_K": {"300 K": [-674, -477, -281, -103], "600 K": [-51, -478, -361, -174], "900 K": [41, -48, -360, -224]}, "seebeck_coefficient_with_scattering_by_density_of_states_microvolt_per_K": {"300 K": [-624, -431, -238, -71], "600 K": [370, 72, -298, -122], "900 K": [248, 252, 21, -158]}, "conductivity_over_relaxation_time_1e18_per_ohm_m_s": {"300 K": [0.041, 0.41, 4.0, 36], "600 K": [0.19, 0.37, 3.3, 30], "900 K": [1.4, 1.4, 3.0, 25]}, "undoped_seebeck_coefficient_microvolt_per_K": {"300 K": 132, "600 K": 66, "900 K": 50}, "undoped_seebeck_coefficient_with_scattering_by_density_of_states_microvolt_per_K": {"300 K": 730, "600 K": 369, "900 K": 247}, "undoped_conductivity_over_relaxation_time_1e18_per_ohm_m_s": {"300 K": 0.00092, "600 K": 0.19, "900 K": 1.4}, "undoped_carriers_of_each_sign_per_cm3": {"300 K": 8200000000000000.0, "600 K": 2e+18, "900 K": 1.8e+19}, "fermi_level_above_the_conduction_band_bottom_eV": {"300 K": [-0.14, -0.08, -0.02, 0.07], "600 K": [-0.29, -0.22, -0.1, 0.04], "900 K": [-0.34, -0.32, -0.2, -0.01]}, "conductivity_mass_in_electron_masses": {"300 K": [0.69, 0.69, 0.7, 0.78], "600 K": [0.84, 0.84, 0.85, 0.93], "900 K": [1.0, 1.0, 1.0, 1.1]}, "seebeck_mass_in_electron_masses": {"300 K": [4.1, 4.1, 4.0, 3.7], "600 K": [3.9, 3.9, 3.9, 3.8], "900 K": [3.9, 3.9, 3.9, 3.9]}, "highest_power_factor_over_relaxation_time_1e10_W_per_m_K2_s": {"300 K": 44, "600 K": 92, "900 K": 130}, "doping_at_that_power_factor_per_cm3": {"300 K": 4e+20, "600 K": 1e+21, "900 K": 1e+21}, "seebeck_coefficient_at_that_power_factor_microvolt_per_K": {"300 K": -160, "600 K": -174, "900 K": -224}, "gap_of_these_bands_eV": 0.45}, "ground_state": {"method": "r²SCAN", "program": "dft", "energy_above_hull_meV_per_atom": 50, "magnetic_order": "none"}, "notes_on_the_results": {"notes": ["The undoped crystal's own electrons and holes change the coefficient by 10 μV/K or more up to 10¹⁹ per cm³ at 600 K and up to 10²⁰ at 900 K, and the second set's often at heavier doping and lower temperature too. Those values, of which some even have their sign reversed, hang on the gap, and on giving electrons and holes the same relaxation time. HSE06 gives these bands a gap of 1.40 eV.", "The bands have a gap of 0.45 eV, against a gap of 0.51 eV without spin–orbit coupling.", "Within 0.3 eV of their bottom, the conduction bands have minima at X (3 valleys) and at Γ (one valley, 0.06 eV higher). Valleys with a barrier of under 15 meV between them count as one.", "The highest power factor is sought among the dopings of 10¹⁷ to 10²¹ per cm³ that give the coefficient the carriers' own sign, and leave the Fermi level within 0.5 eV of the gap. At 600 and 900 K it is still rising at one of those limits."]}, "run_times": {"this_property": ["r²SCAN+SOC single point with band energies, 4 runs (4 atoms, 7×7×7 k-mesh): from 10 s (bands at 2 k-points) to 25 s (bands at 120 k-points) on 4 vCPUs (AMD EPYC), summing to 63 s.", "BoltzTraP2, band interpolation and Boltzmann transport (4 atoms, 14 bands, 245 irreducible k-points): 34 s on 4 vCPUs (Intel Xeon).", "BoltzTraP2, band interpolation and search for valleys (4 atoms, 14 bands, 245 irreducible k-points): 46 s on 4 vCPUs (Intel Xeon).", "Together these used 9.5 vCPU-minutes."]}}